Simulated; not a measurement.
{"formula": "ZrP2Se7", "space_group": "Fddd", "property": "refractive index and optical absorption", "method": {"name": "r²SCAN+rVV10 by independent particles, moved to HSE06's gap, without excitons, local fields, phonons or spin–orbit coupling", "program": "dft", "known_error": "In our tests on 54 crystals with direct gaps over 1.2 eV, it missed the refractive index measured below the gap by 3% on average, while Abbe numbers were about a quarter too high, and absorption near the edge was often only half the measured."}, "notes": ["The onsets share the error of HSE06's gap. In our tests on 150 semiconductors to which it gave 1 to 4 eV, HSE06 missed the measured gap by 0.3 eV on average, and was up to about 1 eV too narrow in ionic ones.", "The remaining notes are on the crystal's structure and ground state.", "The gap in r²SCAN+rVV10 is typically 20 to 30% too narrow, by our tests."], "caution": "Some of these results are doubtful; see the notes after them.", "structure": {"origin_choice": 2, "cell": {"a": 8.99, "b": 15.552, "c": 31.516}, "sites": [["Zr", "16g", 0.125, 0.125, 0.0163], ["P", "32h", 0.1193, 0.3186, 0.0683], ["Se", "16f", 0.125, 0.4084, 0.125], ["Se", "32h", 0.0355, 0.2872, 0.4225], ["Se", "32h", 0.0794, 0.0027, 0.9486], ["Se", "32h", 0.0861, 0.3425, 0.7347]], "relaxed_in": "r²SCAN+rVV10", "starting_structure": "a guess, made by putting other elements into another crystal's structure, and relaxing or resizing it with learned potentials"}, "values": {"refractive_index_at_long_wavelengths": 2.72, "electronic_permittivity": 7.4, "refractive_index_at_589_nm": 3.19, "refractive_index_at_589_nm_by_polarisation": {"along a": 3.05, "along b": 3.15, "along c": 3.35}, "birefringence_at_long_wavelengths": 0.29, "birefringence_at_589_nm": 0.305, "abbe_number": null, "onset_of_direct_absorption_at_1_per_μm_eV": 1.97, "onset_above_band_gap_eV": 0.24, "onset_of_direct_absorption_at_10_per_μm_eV": 2.6, "direct_absorption_at_589_nm_per_μm": 4.0, "efficiency_of_an_ideal_solar_cell_0.5_μm_thick_by_direct_absorption_percent": 20.3}, "ground_state": {"method": "r²SCAN+rVV10", "program": "dft", "energy_above_hull_meV_per_atom": 5, "magnetic_order": "none"}, "notes_on_the_results": {"notes": ["Every transition is moved up by 0.55 eV, which makes the least direct gap 1.89 eV, as in HSE06. The band gap in HSE06 is 1.74 eV, and without phonons nothing is absorbed between the two.", "The transition across r²SCAN+rVV10's least direct gap, at Γ, is weak: its Kane energy 2|p|²/m is 0.08 eV, as a mean over polarisations (0.23 along a, 0.00 along b and 0.00 along c). The first transition at that point whose mean Kane energy is 1 eV or more lies 1.00 eV higher.", "The polarisations' onsets lie close together: their spread, from where one reaches 1 per μm to where all do, is 0.06 eV.", "Up to 9 eV, the mean ε₂, smoothed by 0.1 eV, has a peak of 9.5 at 5.1 eV.", "Light of 589 nm lies above the direct gap, so the index there is the real part of a complex one, which we haven't tested and which can change fast with the wavelength. The mean index rises by 0.1408 from 656 to 486 nm, for an Abbe number of 15.5, which doesn't count, since the crystal absorbs at or near those wavelengths.", "Sunlight (AM1.5G) offers 21.5 mA/cm² above the band gap of 1.74 eV, of which a film 500 nm thick on a mirror, with no reflection at its front, absorbs 15.4 by direct transitions. With only the radiative loss of a perfect absorber with that gap, a film's efficiency would be 20.3%."]}, "run_times": {"this_property": ["HSE06 single point with band energies (40 atoms, 9 k-points, bands at 7 k-points): 85 s on 32 vCPUs (Intel Xeon).", "r²SCAN+rVV10 single point with independent-particle optics (40 atoms, 15 k-points, 483 bands, k·p interpolation between the k-points): 94 s on 16 vCPUs (Intel Xeon).", "r²SCAN+rVV10 single point with independent-particle optics (40 atoms, 15 k-points, 1 k-point for the optics, 81 empty bands): 97 s on 16 vCPUs (Intel Xeon).", "Together these used 96 vCPU-minutes."]}}